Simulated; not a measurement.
{"formula": "CaZn(SO4)2", "space_group": "P-3", "property": "band gap", "method": {"name": "HSE06, without phonons or spin–orbit coupling, but for the values that name the coupling", "program": "dft"}, "notes": ["HSE06's band edges were sought on its k-mesh, at points where the ground state's bands lie at or near their edges, and where its own levels pointed to a narrower gap. So a place that symmetry doesn't fix is usually taken from those bands, and is only rough.", "Coordinates of k are in the reciprocal axes of the conventional cell."], "structure": {"cell": {"a": 4.957, "c": 6.814}, "sites": [["Ca", "1a", 0, 0, 0], ["Zn", "1b", 0, 0, 0.5], ["S", "2d", "1/3", "2/3", 0.2319], ["O", "2d", "1/3", "2/3", 0.0161], ["O", "6g", 0.1015, 0.3505, 0.3002]], "relaxed_in": "r²SCAN", "starting_structure": "a calculated one from the Alexandria database"}, "values": {"band_gap_eV": 7.27, "gap_type": "indirect", "valence_top_at": "A", "conduction_bottom_at": "Γ", "least_direct_gap_eV": 7.56, "least_direct_gap_at": "near k = (0, 0, 0.08)", "band_gap_with_spin_orbit_eV": 7.26}, "ground_state": {"method": "r²SCAN", "program": "dft", "energy_above_hull_meV_per_atom": 55, "band_gap_eV": 5.98, "magnetic_order": "none"}, "notes_on_the_results": {"notes": ["The gap with spin–orbit coupling is HSE06's, less the 0.01 eV that the coupling takes from the gap in r²SCAN on this structure."], "on_the_method": {"known_error": "In our tests on 19 crystals other than halides to which it gave over 6 eV, HSE06 missed the measured gap, mostly an edge of absorption, by 0.65 eV on average, and was usually too narrow."}}, "run_times": {"this_property": ["HSE06 single point with band energies (12 atoms, 36 k-points, bands at 4 k-points): 14 s on 16 vCPUs (AMD EPYC).", "r²SCAN+SOC single point with band energies (12 atoms, 81 k-points, with a search for the band edges over many further k-points): 9 s on 16 vCPUs (AMD EPYC).", "Together these used 6.1 vCPU-minutes.", "Of these, the runs added for a study of the band edges with spin–orbit coupling (methods run: r²SCAN+SOC) used 2.4 vCPU-minutes.", "A calculation may also rest on runs that weren't added for it."]}}